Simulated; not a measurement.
{"formula": "La4CoIn3", "space_group": "P4/mmm", "property": "Bader charges", "method": {"name": "r²SCAN, with Bader's analysis of the density", "program": "our DFT code", "known_error": "In our tests on over 100 crystals, our DFT code's and VASP's mean charges of an element differed by 0.01 e in the median, and by about 0.3 e at most, in perchlorates, where our DFT code's match a calculation with all the electrons."}, "notes": ["A Bader charge is not an oxidation state: in a salt it's usually smaller, and in an alloy it also counts how the atoms share the space.", "Our own script averages the atoms' charges, and gives any maximum of the density on a bond between two like atoms of a non-metal or metalloid to those atoms.", "Electrons between the atoms, as in an electride, count as an atom's unless the density has a maximum there.", "The remaining notes are on the crystal's structure and ground state.", "r²SCAN puts the magnetic metals Cr, Fe and Co too low in energy beside many of their compounds, so one that has been made can seem unstable, most of all where that element is among its competing phases.", "r²SCAN can give a metal moments that are too large, or that the real one lacks, and can choose the wrong order."], "values": {"mean_charges_e": {"La": 1.16, "Co": -1.23, "In": -1.13}, "mean_basin_volumes_Å3": {"La": 25.5, "Co": 24.6, "In": 35.1}}, "structure": {"cell": {"a": 3.718, "c": 16.769}, "sites": [["La", "2g", 0, 0, 0.101], ["La", "2g", 0, 0, 0.3667], ["Co", "1c", 0.5, 0.5, 0], ["In", "1d", 0.5, 0.5, 0.5], ["In", "2h", 0.5, 0.5, 0.2344]], "relaxed_in": "r²SCAN", "starting_structure": "a guess, made by putting other elements into a known structure and scaling its cell"}, "ground_state": {"method": "r²SCAN", "program": "our DFT code", "energy_above_hull_meV_per_atom": 58, "magnetic_order": "ferromagnetic"}, "run_times": {"this_property": ["Our DFT code, r²SCAN single point with Bader charges (8 atoms, 392 k-points, spin-polarised): 1.8 min on 4 vCPUs (AMD EPYC)."]}}